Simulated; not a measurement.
{"formula": "K4SiSe4", "space_group": "P4_2/nmc", "property": "refractive index and optical absorption", "method": {"name": "r²SCAN+rVV10 by independent particles, moved to HSE06's gap, without excitons, local fields, phonons or spin–orbit coupling", "program": "dft", "known_error": "In our tests on 54 crystals with direct gaps over 1.2 eV, it missed the refractive index measured below the gap by 3% on average, while Abbe numbers were about a quarter too high, and absorption near the edge was often only half the measured."}, "notes": ["The onsets share the error of HSE06's gap. In our tests on 150 semiconductors to which it gave 1 to 4 eV, HSE06 missed the measured gap by 0.3 eV on average, and was up to about 1 eV too narrow in ionic ones.", "The remaining notes are on the crystal's structure and ground state.", "The gap in r²SCAN+rVV10 is typically 20 to 30% too narrow, by our tests."], "caution": "The crystal's structure or ground state is in some doubt; see the notes after the results.", "values": {"refractive_index_at_long_wavelengths": 1.96, "electronic_permittivity": 3.86, "refractive_index_at_589_nm": 2.04, "refractive_index_at_589_nm_by_polarisation": {"across c": 2.05, "along c": 2.03}, "birefringence_at_long_wavelengths": 0.013, "birefringence_at_589_nm": 0.015, "abbe_number": 17, "onset_of_direct_absorption_at_1_per_μm_eV": 3.75, "onset_above_band_gap_eV": 0.5, "onset_of_direct_absorption_at_10_per_μm_eV": 4.22, "direct_absorption_at_589_nm_per_μm": 0, "efficiency_of_an_ideal_solar_cell_0.5_μm_thick_by_direct_absorption_percent": 0.7}, "structure": {"origin_choice": 2, "cell": {"a": 9.059, "c": 6.869}, "sites": [["K", "8g", 0.25, 0.0232, 0.589], ["Si", "2a", 0.75, 0.25, 0.75], ["Se", "8g", 0.25, 0.5397, 0.0659]], "relaxed_in": "r²SCAN+rVV10", "starting_structure": "a calculated one from the Alexandria database"}, "ground_state": {"method": "r²SCAN+rVV10", "program": "dft", "energy_above_hull_meV_per_atom": 20, "magnetic_order": "none"}, "notes_on_the_results": {"notes": ["Every transition is moved up by 0.57 eV, which makes the least direct gap 3.25 eV, as in HSE06. That is also its band gap.", "The transition across r²SCAN+rVV10's least direct gap, at Γ, is forbidden or nearly so: its Kane energy 2|p|²/m is under 0.01 eV. The first transition at that point whose mean Kane energy is 1 eV or more lies 0.55 eV higher.", "Direct absorption that is under 1 per μm, but can still matter in a thick piece, begins at the least direct gap of 3.25 eV.", "Some polarisation reaches 1 per μm at 3.71 eV, and at 3.80 eV all of them do, a spread of 0.09 eV. By axis, it is first reached at 3.71 eV across c and 3.80 eV along c.", "Up to 10 eV, the mean ε₂, smoothed by 0.1 eV, has peaks of 3.0 at 4.7 eV, 6.5 at 6.7 eV and 5.0 at 8.1 eV.", "The remaining notes are on the crystal's structure and ground state.", "The crystal lies 20 meV per atom above another structure of this formula, one built by analogy with a form of Cs₄SiSe₄, in space group P-43n."]}, "run_times": {"this_property": ["HSE06 single point with band energies (18 atoms, 16 k-points, bands at 2 k-points): 42 s on 16 vCPUs (Intel Xeon).", "r²SCAN+rVV10 single point with independent-particle optics (18 atoms, 36 k-points, 202 bands, k·p interpolation between the k-points): 2.0 min on 4 vCPUs (Intel Xeon).", "r²SCAN+rVV10 single point with independent-particle optics (18 atoms, 36 k-points, 1 k-point for the optics, 41 empty bands): 61 s on 4 vCPUs (Intel Xeon).", "Together these used 23 vCPU-minutes."]}}